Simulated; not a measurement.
{"formula": "ScNbIr2Sb2", "space_group": "Pmn2_1", "property": "infrared spectrum", "method": {"name": "r²SCAN, from the harmonic vibrations at Γ and the Born charges", "program": "dft", "known_error": "In our tests of r²SCAN on 200 measured infrared and Raman lines of 41 crystals, half of the frequencies were within 1.6% and nine in ten within 7%, soft ones worst, but no intensity was compared with a measurement."}, "notes": ["By symmetry, the optical modes are 6A2, seen in Raman spectra alone; and 11A1 + 5B1 + 11B2, seen in both Raman and infrared spectra.", "Only a few kinds of bond are examined in naming a mode's motion, so it may also stretch others.", "The lines are at their harmonic, transverse frequencies. Stability away from Γ wasn't calculated. Intensities are areas, averaged over directions and for a mole of the formula as it's written. A relative one has the largest as 100, and is null where symmetry forbids the line. Brackets give the direction of the field that is absorbed. Only the main shares of the kinetic energy are given.", "The values leave out spin–orbit coupling."], "caution": "Some of these results are doubtful; see the notes after them.", "structure": {"cell": {"a": 4.424, "b": 8.835, "c": 6.245}, "sites": [["Sc", "2a", 0, 0.1246, 0], ["Nb", "2a", 0, 0.6238, 0.0133], ["Ir", "2a", 0, 0.3851, 0.2717], ["Ir", "2a", 0, 0.8622, 0.2421], ["Sb", "2a", 0, 0.1197, 0.4971], ["Sb", "2a", 0, 0.6308, 0.5179]], "relaxed_in": "r²SCAN", "starting_structure": "a calculated one from the Open Quantum Materials Database"}, "values": {"infrared_active_lines": 27, "strongest_line_cm-1": 223, "its_intensity_km_per_mol": 324, "total_intensity_km_per_mol": 1916, "highest_polar_longitudinal_frequency_cm-1": 275, "lines": [{"frequency_cm-1": 85, "symmetry": "A2", "relative_intensity": null, "raman_active": true, "kinetic_energy": "Ir 70%, Sb 25%"}, {"frequency_cm-1": 87, "symmetry": "B1 (∥ a)", "relative_intensity": 0, "raman_active": true, "kinetic_energy": "Ir 70%, Sb 24%"}, {"frequency_cm-1": 95, "symmetry": "B2 (∥ b)", "relative_intensity": 3, "raman_active": true, "kinetic_energy": "Ir 53%, Sb 34%"}, {"frequency_cm-1": 97, "symmetry": "A1 (∥ c)", "relative_intensity": 0, "raman_active": true, "kinetic_energy": "Ir 49%, Sb 38%"}, {"frequency_cm-1": 107, "symmetry": "A2", "relative_intensity": null, "raman_active": true, "kinetic_energy": "Ir 68%, Sb 29%"}, {"frequency_cm-1": 109, "symmetry": "A1 (∥ c)", "relative_intensity": 0, "raman_active": true, "kinetic_energy": "Ir 69%, Sb 29%"}, {"frequency_cm-1": 126, "symmetry": "A1 (∥ c)", "relative_intensity": 3, "raman_active": true, "kinetic_energy": "Ir 75%, Sb 19%"}, {"frequency_cm-1": 127, "symmetry": "B2 (∥ b)", "relative_intensity": 0, "raman_active": true, "kinetic_energy": "Sb 55%, Ir 30%"}, {"frequency_cm-1": 134, "symmetry": "B2 (∥ b)", "relative_intensity": 2, "raman_active": true, "kinetic_energy": "Ir 47%, Sb 42%"}, {"frequency_cm-1": 151, "symmetry": "A2", "relative_intensity": null, "raman_active": true, "kinetic_energy": "Sb 47%, Ir 29%, Nb 19%", "motion": "stretches Ir–Sb"}, {"frequency_cm-1": 152, "symmetry": "A1 (∥ c)", "relative_intensity": 1, "raman_active": true, "kinetic_energy": "Sb 58%, Ir 24%", "motion": "stretches Ir–Sb"}, {"frequency_cm-1": 152, "symmetry": "B2 (∥ b)", "relative_intensity": 7, "raman_active": true, "kinetic_energy": "Ir 52%, Sb 39%", "motion": "stretches Ir–Sb"}, {"frequency_cm-1": 160, "symmetry": "A1 (∥ c)", "relative_intensity": 8, "raman_active": true, "kinetic_energy": "Sb 48%, Ir 39%", "motion": "stretches Ir–Sb"}, {"frequency_cm-1": 163, "symmetry": "B1 (∥ a)", "relative_intensity": 7, "raman_active": true, "kinetic_energy": "Sb 67%, Nb 21%", "motion": "stretches Ir–Sb"}, {"frequency_cm-1": 165, "symmetry": "B2 (∥ b)", "relative_intensity": 3, "raman_active": true, "kinetic_energy": "Ir 69%, Sb 22%", "motion": "stretches Ir–Sb"}, {"frequency_cm-1": 172, "symmetry": "B2 (∥ b)", "relative_intensity": 44, "raman_active": true, "kinetic_energy": "Sb 55%, Ir 40%", "motion": "stretches Ir–Sb"}, {"frequency_cm-1": 173, "symmetry": "A2", "relative_intensity": null, "raman_active": true, "kinetic_energy": "Sb 73%", "motion": "stretches Ir–Sb"}, {"frequency_cm-1": 177, "symmetry": "A1 (∥ c)", "relative_intensity": 23, "raman_active": true, "kinetic_energy": "Sb 70%, Ir 26%", "motion": "stretches Ir–Sb"}, {"frequency_cm-1": 183, "symmetry": "B1 (∥ a)", "relative_intensity": 54, "raman_active": true, "kinetic_energy": "Sb 66%, Ir 34%", "motion": "stretches Ir–Sb"}, {"frequency_cm-1": 186, "symmetry": "A1 (∥ c)", "relative_intensity": 60, "raman_active": true, "kinetic_energy": "Sb 56%, Ir 42%", "motion": "stretches Ir–Sb"}, {"frequency_cm-1": 186, "symmetry": "B2 (∥ b)", "relative_intensity": 29, "raman_active": true, "kinetic_energy": "Sb 61%, Ir 33%", "motion": "stretches Ir–Sb"}, {"frequency_cm-1": 196, "symmetry": "B1 (∥ a)", "relative_intensity": 98, "raman_active": true, "kinetic_energy": "Nb 63%, Ir 31%"}, {"frequency_cm-1": 207, "symmetry": "A2", "relative_intensity": null, "raman_active": true, "kinetic_energy": "Nb 63%, Ir 16%"}, {"frequency_cm-1": 212, "symmetry": "A1 (∥ c)", "relative_intensity": 73, "raman_active": true, "kinetic_energy": "Nb 72%"}, {"frequency_cm-1": 223, "symmetry": "B2 (∥ b)", "relative_intensity": 100, "raman_active": true, "kinetic_energy": "Nb 48%, Sc 28%"}, {"frequency_cm-1": 239, "symmetry": "A1 (∥ c)", "relative_intensity": 21, "raman_active": true, "kinetic_energy": "Nb 43%, Sc 37%"}, {"frequency_cm-1": 239, "symmetry": "B2 (∥ b)", "relative_intensity": 8, "raman_active": true, "kinetic_energy": "Nb 64%, Sb 19%"}, {"frequency_cm-1": 248, "symmetry": "B1 (∥ a)", "relative_intensity": 36, "raman_active": true, "kinetic_energy": "Sc 89%"}, {"frequency_cm-1": 252, "symmetry": "B2 (∥ b)", "relative_intensity": 3, "raman_active": true, "kinetic_energy": "Sc 60%, Nb 21%"}, {"frequency_cm-1": 256, "symmetry": "A1 (∥ c)", "relative_intensity": 5, "raman_active": true, "kinetic_energy": "Sc 59%, Nb 21%, Sb 17%"}, {"frequency_cm-1": 258, "symmetry": "A2", "relative_intensity": null, "raman_active": true, "kinetic_energy": "Sc 79%"}, {"frequency_cm-1": 260, "symmetry": "A1 (∥ c)", "relative_intensity": 0, "raman_active": true, "kinetic_energy": "Sc 69%, Nb 18%"}, {"frequency_cm-1": 274, "symmetry": "B2 (∥ b)", "relative_intensity": 1, "raman_active": true, "kinetic_energy": "Sc 69%, Sb 17%"}]}, "ground_state": {"method": "r²SCAN", "program": "dft", "energy_above_hull_meV_per_atom": 0, "magnetic_order": "none"}, "notes_on_the_results": {"notes": ["The second strongest line, at 196 cm⁻¹, is 98% as strong as the strongest, so a small error could make them change places.", "The Born charges, as means over directions and each element's atoms, are 2.61 for Sc, 3.43 for Nb, −5.25 for Ir and 2.23 for Sb. A line's dipole needn't follow from the mean Born charges, since their principal values run from 1.85 to 2.70 for Sb.", "The remaining notes are on the crystal's structure and ground state.", "Without spin–orbit coupling, a narrow gap in r²SCAN of a compound of Sb, Te, Hg or Tl can be too wide as well as too narrow."]}, "run_times": {"this_property": ["r²SCAN DFPT Γ-point phonons, permittivity and Born charges with their ground state (12 atoms, 96 k-points, further k-points of its own for the field's response): 2.9 min on 16 vCPUs (Intel Xeon)."]}}